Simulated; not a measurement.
{"formula": "Yb3GaC", "space_group": "Pm-3m", "property": "relaxed structure and formation energy", "method": {"name": "r²SCAN", "program": "our DFT code", "known_error": "On alloys and other crystals with few anions or none in our tests, it missed measured formation enthalpies by 0.05 eV per atom and volumes by 1.5% on average."}, "notes": ["A learned potential took the relaxation's first steps, and DFT finished it. No distortion of lower symmetry was looked for, except any that an order of spins or orbitals brings, so the crystal may be unstable against one.", "The values with spin–orbit coupling rest on a further run, with no atom moved and the spins started along c. All the others leave it out. In our tests on six compounds, our DFT code and VASP differed by 0.01 eV per atom on average in the coupling's effect on the formation energy.", "The hull is built from a list of measured and predicted phases of these elements, in the same method. Most of those were relaxed by a learned potential and then loosely by DFT, which in a few left the potential's cell as it was.", "The states at the Fermi level are averaged over about 0.1 eV.", "Our list of phases has no other structure of this formula, so none was compared.", "r²SCAN binds trivalent Yb too weakly, by about 0.6 eV for each Yb atom beyond its usual error, and divalent YbCl₂ by 0.4, in our tests against measurement. It also puts Yb's filled 4f levels too high, which narrows the gap of a compound of divalent Yb or closes it."], "caution": "Some of these results are doubtful; see the notes after them.", "values": {"formation_energy_eV_per_atom": -0.294, "energy_above_hull_meV_per_atom": 112, "cohesive_energy_eV_per_atom": 3.6, "band_gap_eV": 0.0, "states_at_fermi_level_per_eV_per_atom": 2.21, "unenhanced_sommerfeld_coefficient_mJ_per_K2_per_mol_of_atoms": 5.21, "density_g_per_cm3": 8.95, "volume_Å3_per_atom": 22.3, "magnetic_order": "ferromagnetic", "kind_of_order_is_decided_in_this_method": false, "net_moment_μB_per_formula_unit": 2.26, "formation_energy_with_spin_orbit_eV_per_atom": -0.359, "band_gap_with_spin_orbit_eV": 0.0, "states_at_fermi_level_with_spin_orbit_per_eV_per_atom": 3.07, "dimensions_of_bonding": 3, "is_polar": false, "nearest_neighbours_Å": {"Yb–C": 2.41, "Yb–Ga": 3.4}, "neighbours": {"Yb": "2 C at 2.41 Å (180° apart), 8 Yb at 3.40 Å and 4 Ga at 3.40 Å", "Ga": "12 Yb at 3.40 Å [cuboctahedron]", "C": "6 Yb at 2.41 Å [CYb₆ octahedron]"}, "lowest_mixture_of_other_formulas": [{"formula": "Yb2Ga", "space_group": "Pnma", "share_of_atoms": 0.6, "formation_energy_eV_per_atom": -0.481, "structure_is_from": "the Materials Project"}, {"formula": "Yb2C3", "space_group": "P2_1/c", "share_of_atoms": 0.333, "formation_energy_eV_per_atom": -0.347, "structure_is_by_analogy": true}, {"formula": "Yb", "space_group": "Im-3m", "share_of_atoms": 0.067, "formation_energy_eV_per_atom": -0.024, "lies_below_the_elements_reference": true, "structure_is_from": "the Materials Project"}], "energy_above_that_mixture_meV_per_atom": 112}, "structure": {"cell": {"a": 4.813}, "sites": [["Yb", "3c", 0, 0.5, 0.5], ["Ga", "1a", 0, 0, 0], ["C", "1b", 0.5, 0.5, 0.5]], "relaxed_in": "r²SCAN", "before_relaxation": {"source": "a calculated one from the Materials Project", "space_group": "Pm-3m", "cell": {"a": 4.978}, "sites": [["Yb", "3c", 0, 0.5, 0.5], ["Ga", "1a", 0, 0, 0], ["C", "1b", 0.5, 0.5, 0.5]]}}, "notes_on_the_results": {"notes": ["The formation energy is relative to fcc Yb, α-Ga and graphite.", "The relaxed crystal is itself among the listed phases, one from the Materials Project, and the Materials Project or the COD lists a sample in its space group.", "The magnetic order is undecided, since the lowest states are too close to rank with confidence. DFT often gives a metal weak moments that the real one lacks, so this one's may not be real.", "Spin–orbit coupling's change in the states at the Fermi level is so large that it may come from a sharp peak in the density of states, and is then unreliable."]}, "run_times": {"relaxation_and_ground_state": ["Our DFT code, r²SCAN single point, 10 runs: from 4 s (5 atoms, 250 k-points, light settings) to 7.2 min (10 atoms, 216 k-points, spin-polarised, light settings) on 4 vCPUs (AMD EPYC), summing to 14 min.", "Our DFT code, r²SCAN single point, 3 runs (spin-polarised): from 48 s (20 atoms, 108 k-points, light settings) to 2.7 min (10 atoms, 8×8×8 k-mesh) on 16 vCPUs (AMD EPYC), summing to 5.5 min.", "Our DFT code, r²SCAN relaxation (5 atoms, 500 k-points, spin-polarised, 7 steps): 2.1 min on 4 vCPUs (AMD EPYC).", "Our DFT code, r²SCAN single point with band energies (5 atoms, 1,024 k-points, bands at 85 k-points, spin-polarised): 59 s on 4 vCPUs (AMD EPYC).", "Our DFT code, r²SCAN single point with density of states (5 atoms, 256 k-points, 2,048-point k-mesh for the density of states, spin-polarised): 26 s on 4 vCPUs (AMD EPYC).", "Our DFT code, r²SCAN+SOC single point with density of states (5 atoms, 256 k-points, 2,048-point k-mesh for the density of states): 97 s on 16 vCPUs (AMD EPYC).", "Together these used 3.0 vCPU-hours."]}}